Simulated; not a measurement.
{"formula": "MgTa2O6", "space_group": "Pmn2_1", "property": "Raman spectrum", "method": {"name": "harmonic modes at Γ, from force constants, Born charges and Raman tensors by perturbation theory in r²SCAN, with Placzek's formula for a powder's areas at 532 nm and 300 K, off resonance", "program": "The DFT code, with our own scripts for the modes, their symmetries and their areas", "known_error": "In our tests on 40 insulators, half of 110 measured Raman lines were met within 1.4%, and nine in ten within 7%; the line of largest area was the one that is measured strongest in 8 of 10 crystals (whose spectra we took from memory), and no efficiency was set against a measured one."}, "notes": ["Strongest means of largest area. Widths aren't calculated, and a narrow line may stand taller.", "Only a few kinds of bond are examined in naming a mode's motion, so it may also stretch others.", "Stability away from Γ wasn't calculated.", "The values leave out spin–orbit coupling.", "The remaining notes are on the crystal's structure and ground state.", "In a wide-gap oxide of Ti, V, Nb, Ta, Mo or W, the gap in r²SCAN is typically 0 to 15% below the measured edge of absorption, by our tests."], "structure": {"cell": {"a": 7.501, "b": 5.493, "c": 5.149}, "sites": [["Mg", "2a", 0, 0.1768, 0], ["Ta", "4b", 0.2475, 0.7387, 0.0233], ["O", "2a", 0, 0.2713, 0.3865], ["O", "2a", 0, 0.7882, 0.1299], ["O", "4b", 0.1827, 0.4356, 0.8545], ["O", "4b", 0.1919, 0.9777, 0.7609]], "relaxed_in": "r²SCAN", "starting_structure": "a calculated one from the Alexandria database"}, "values": {"lines_allowed_by_symmetry": 51, "strongest_line_cm-1": 169, "strongest_line_percent_of_area": 16, "strongest_line_efficiency_1e-9_per_cm_per_sr": 170, "total_efficiency_1e-9_per_cm_per_sr": 1100, "lines": [{"frequency_cm-1": 50, "symmetry": "A2", "area_percent_of_strongest": 18, "kinetic_energy_and_motion": "Ta 99%"}, {"frequency_cm-1": 73, "symmetry": "B1", "area_percent_of_strongest": "<1", "kinetic_energy_and_motion": "Ta 93%"}, {"frequency_cm-1": 75, "symmetry": "A2", "area_percent_of_strongest": "<1", "kinetic_energy_and_motion": "Ta 90%"}, {"frequency_cm-1": 100, "symmetry": "B1", "area_percent_of_strongest": 1, "kinetic_energy_and_motion": "Ta 51%, O 49%"}, {"frequency_cm-1": 140, "symmetry": "A1", "area_percent_of_strongest": 22, "kinetic_energy_and_motion": "O 40%, Ta 36%, Mg 25%"}, {"frequency_cm-1": 145, "symmetry": "B2", "area_percent_of_strongest": 28, "kinetic_energy_and_motion": "Ta 49%, O 44%"}, {"frequency_cm-1": 169, "symmetry": "A1", "area_percent_of_strongest": 100, "kinetic_energy_and_motion": "Ta 72%, O 25%"}, {"frequency_cm-1": 183, "symmetry": "A2", "area_percent_of_strongest": 2, "kinetic_energy_and_motion": "O 86%"}, {"frequency_cm-1": 185, "symmetry": "B2", "area_percent_of_strongest": 33, "kinetic_energy_and_motion": "O 51%, Ta 34%, Mg 15%"}, {"frequency_cm-1": 191, "symmetry": "A1", "area_percent_of_strongest": 7, "kinetic_energy_and_motion": "O 66%, Ta 26%"}, {"frequency_cm-1": 193, "symmetry": "B1", "area_percent_of_strongest": 10, "kinetic_energy_and_motion": "O 63%, Ta 21%, Mg 16%"}, {"frequency_cm-1": 196, "symmetry": "B2", "area_percent_of_strongest": "<1", "kinetic_energy_and_motion": "Ta 69%, O 30%"}, {"frequency_cm-1": 218, "symmetry": "A2", "area_percent_of_strongest": "<1", "kinetic_energy_and_motion": "Ta 72%, O 23%"}, {"frequency_cm-1": 243, "symmetry": "A2", "area_percent_of_strongest": "<1", "kinetic_energy_and_motion": "O 91%"}, {"frequency_cm-1": 253, "symmetry": "B2", "area_percent_of_strongest": 34, "kinetic_energy_and_motion": "O 53%, Mg 36%"}, {"frequency_cm-1": 260, "symmetry": "B1", "area_percent_of_strongest": 14, "kinetic_energy_and_motion": "Mg 61%, O 35%; stretches Mg–O"}, {"frequency_cm-1": 270, "symmetry": "A1", "area_percent_of_strongest": 11, "kinetic_energy_and_motion": "O 54%, Mg 43%; stretches Mg–O"}, {"frequency_cm-1": 274, "symmetry": "B2", "area_percent_of_strongest": 17, "kinetic_energy_and_motion": "O 89%"}, {"frequency_cm-1": 275, "symmetry": "A1", "area_percent_of_strongest": 28, "kinetic_energy_and_motion": "O 72%, Ta 16%"}, {"frequency_cm-1": 285, "symmetry": "A2", "area_percent_of_strongest": 3, "kinetic_energy_and_motion": "Mg 70%, O 29%; stretches Mg–O"}, {"frequency_cm-1": 291, "symmetry": "B2", "area_percent_of_strongest": 9, "kinetic_energy_and_motion": "Mg 58%, O 37%; stretches Mg–O"}, {"frequency_cm-1": 294, "symmetry": "A1", "area_percent_of_strongest": 23, "kinetic_energy_and_motion": "Mg 48%, O 34%, Ta 18%; stretches Mg–O"}, {"frequency_cm-1": 305, "symmetry": "B1", "area_percent_of_strongest": 4, "kinetic_energy_and_motion": "Ta 49%, O 42%"}, {"frequency_cm-1": 328, "symmetry": "A1", "area_percent_of_strongest": 41, "kinetic_energy_and_motion": "O 84%"}, {"frequency_cm-1": 331, "symmetry": "B2", "area_percent_of_strongest": 6, "kinetic_energy_and_motion": "Mg 52%, O 34%"}, {"frequency_cm-1": 334, "symmetry": "A2", "area_percent_of_strongest": 2, "kinetic_energy_and_motion": "O 80%, Ta 19%"}, {"frequency_cm-1": 340, "symmetry": "A1", "area_percent_of_strongest": 8, "kinetic_energy_and_motion": "O 83%"}, {"frequency_cm-1": 348, "symmetry": "B1", "area_percent_of_strongest": "<1", "kinetic_energy_and_motion": "O 87%"}, {"frequency_cm-1": 380, "symmetry": "A1", "area_percent_of_strongest": 7, "kinetic_energy_and_motion": "O 63%, Mg 21%, Ta 16%"}, {"frequency_cm-1": 383, "symmetry": "A2", "area_percent_of_strongest": 4, "kinetic_energy_and_motion": "O 86%; stretches Mg–O and Ta–O"}, {"frequency_cm-1": 400, "symmetry": "B2", "area_percent_of_strongest": 5, "kinetic_energy_and_motion": "O 88%; stretches Mg–O"}, {"frequency_cm-1": 427, "symmetry": "A1", "area_percent_of_strongest": 7, "kinetic_energy_and_motion": "O 65%, Ta 21%"}, {"frequency_cm-1": 439, "symmetry": "B2", "area_percent_of_strongest": 3, "kinetic_energy_and_motion": "O 79%"}, {"frequency_cm-1": 449, "symmetry": "B2", "area_percent_of_strongest": "<1", "kinetic_energy_and_motion": "O 90%"}, {"frequency_cm-1": 455, "symmetry": "A1", "area_percent_of_strongest": 11, "kinetic_energy_and_motion": "O 97%; stretches Mg–O"}, {"frequency_cm-1": 457, "symmetry": "B1", "area_percent_of_strongest": 2, "kinetic_energy_and_motion": "O 99%"}, {"frequency_cm-1": 481, "symmetry": "B2", "area_percent_of_strongest": 2, "kinetic_energy_and_motion": "O 95%"}, {"frequency_cm-1": 494, "symmetry": "A1", "area_percent_of_strongest": 16, "kinetic_energy_and_motion": "O 99%"}, {"frequency_cm-1": 495, "symmetry": "A2", "area_percent_of_strongest": 2, "kinetic_energy_and_motion": "O 99%; stretches Ta–O"}, {"frequency_cm-1": 524, "symmetry": "B1", "area_percent_of_strongest": 3, "kinetic_energy_and_motion": "O 99%; stretches Ta–O"}, {"frequency_cm-1": 531, "symmetry": "B2", "area_percent_of_strongest": 5, "kinetic_energy_and_motion": "O 93%"}, {"frequency_cm-1": 557, "symmetry": "B1", "area_percent_of_strongest": 3, "kinetic_energy_and_motion": "O 99%; stretches Ta–O"}, {"frequency_cm-1": 576, "symmetry": "B2", "area_percent_of_strongest": 6, "kinetic_energy_and_motion": "O 98%; stretches Ta–O"}, {"frequency_cm-1": 599, "symmetry": "A2", "area_percent_of_strongest": 2, "kinetic_energy_and_motion": "O 99%; stretches Ta–O"}, {"frequency_cm-1": 624, "symmetry": "A1", "area_percent_of_strongest": 63, "kinetic_energy_and_motion": "O 99%; stretches Ta–O"}, {"frequency_cm-1": 638, "symmetry": "B1", "area_percent_of_strongest": 37, "kinetic_energy_and_motion": "O 100%; stretches Ta–O"}, {"frequency_cm-1": 639, "symmetry": "A2", "area_percent_of_strongest": 9, "kinetic_energy_and_motion": "O 98%; stretches Ta–O"}, {"frequency_cm-1": 658, "symmetry": "A1", "area_percent_of_strongest": 13, "kinetic_energy_and_motion": "O 98%; stretches Ta–O"}, {"frequency_cm-1": 852, "symmetry": "A2", "area_percent_of_strongest": "<1", "kinetic_energy_and_motion": "O 98%; stretches Ta–O"}, {"frequency_cm-1": 907, "symmetry": "B2", "area_percent_of_strongest": "<1", "kinetic_energy_and_motion": "O 100%; stretches Ta–O"}, {"frequency_cm-1": 930, "symmetry": "B1", "area_percent_of_strongest": "<1", "kinetic_energy_and_motion": "O 100%; stretches Ta–O"}], "optical_modes_by_where_symmetry_allows_them": {"Raman": "12A2", "Raman and infrared": "14A1 + 11B1 + 14B2"}, "mean_electronic_permittivity": 4.83}, "ground_state": {"method": "r²SCAN", "program": "dft", "energy_above_hull_meV_per_atom": 77, "magnetic_order": "none"}, "notes_on_the_results": {"notes": ["In the vibration at 169 cm⁻¹, with the largest move of an atom taken as 0.1 Å, the first-order changes of length include −0.04 to +0.07 Å for Ta–O (1.93 to 2.03 Å long, and changing most at 2.03) and −0.02 to +0.03 Å for Mg–O (2.06 to 2.24 Å long, and changing most at 2.24).", "For the three strongest lines, the sites with at least 15% of the kinetic energy are: Ta (72%) in the A1 line at 169 cm⁻¹; O3 (64%) and O4 (29%) in the A1 line at 624 cm⁻¹; O2 (40%) and O4 (39%) in the A1 line at 328 cm⁻¹. An element's sites are numbered in the structure's order.", "Polar modes are given at their transverse frequencies, with only the Raman area that is scattered within about 15 cm⁻¹ of those. Their longitudinal and oblique waves scatter at other frequencies, up to 939 cm⁻¹, and are left out of the lines, the total and the shares.", "The remaining notes are on the crystal's structure and ground state.", "The crystal lies 77 meV per atom above another structure of this formula, one built by analogy with a form of CdTa₂O₆, in space group Pbcn.", "Another structure of this formula, a measured one (COD 2002433) in space group P4_2/mnm, lies 71 meV per atom below the crystal."]}, "run_times": {"this_property": ["r²SCAN DFPT Γ-point phonons, permittivity and Born charges with their ground state (18 atoms, 54 k-points, further k-points of its own for the field's response): 1.7 min on 16 vCPUs (Intel Xeon).", "r²SCAN DFPT Γ-point phonons with their ground state (18 atoms, 180 k-points): 53 s on 16 vCPUs (AMD EPYC).", "r²SCAN DFPT Raman tensors and χ⁽²⁾ with their ground state (18 atoms, 18 k-points, 120-point k-mesh for the density and further k-points of its own for the field's response): 5.3 min on 16 vCPUs (Intel Xeon).", "Together these used 2.1 vCPU-hours."]}}